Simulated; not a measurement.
{"formula": "BaZnOTe", "space_group": "P6_3mc", "property": "orbital make-up of the electronic states", "method": {"name": "r²SCAN+rVV10, with Löwdin's projections of the states", "program": "our DFT code", "known_error": "In our tests on 61 crystals, our DFT code and VASP agreed within 0.05 eV on a centre and 1 point on a share nine times in ten, but another choice of orbitals often changes a share by 10 to 60% of itself, and typically moves a centre by 0.1 eV, or by 0.3 for an early metal's d and 0.7 for a metal's p."}, "notes": ["Our DFT code projects the states on free atoms' orbitals, made orthogonal by Löwdin's method, and our own script averages over energy, so counts and shares are approximate.", "A shell's centre is the mean energy of the middle 80% of its filled states, over all its element's atoms, and its marks are the means around their 10% and 90% points. Its count includes its share of the bonds, so a formally empty shell has one too.", "What a shell has below the lowest energy that is counted, as in the 2s bands of N, O and F, is left out, so its count can be short.", "In our tests against measurement (in arXiv:1505.05245 and arXiv:2007.11150), r²SCAN put the d states of Zn and Cd 1.6 to 3.2 eV too high.", "Energies are from the valence-band top, and states are counted down to −12 eV, or −17 for Ba 5p, Zn 3d and Te 5s. A shell may have gaps between its marks, so its centre is a mean and needn't be a level. Weight in a distant band can pull a mark far out, and the centre too.", "The shares of the highest filled and the lowest empty state are means over any states that are degenerate with them. Those within 0.3 eV can differ, since a flatter band nearby can outweigh that state.", "The empty d shell of Ba is projected on for the shares, and not for the counts.", "The d shell of Ba is wide enough to take in part of the neighbours' states, so its weight in the filled states can be too high.", "These states are calculated without spin–orbit coupling, which would split Ba 5p and Te 5p.", "The remaining notes are on the crystal's structure and ground state.", "The gap in r²SCAN+rVV10 is typically 20 to 30% too narrow, by our tests.", "With spin–orbit coupling a gap in r²SCAN+rVV10 is usually too narrow, so it needn't be nearer the real one than the gap without."], "caution": "Some of these results are doubtful; see the notes after them.", "values": {"filled_shells": {"Ba 5p": {"electrons_per_atom": 5.9, "centre_eV": -11.71, "lower_mark_eV": -12.1, "upper_mark_eV": -10.7}, "Zn 3d": {"electrons_per_atom": 9.9, "centre_eV": -6.25, "lower_mark_eV": -6.4, "upper_mark_eV": -5.8}, "O 2p": {"electrons_per_atom": 5.4, "centre_eV": -2.0, "lower_mark_eV": -4.4, "upper_mark_eV": -1.0}, "Te 5s": {"electrons_per_atom": 1.9, "centre_eV": -10.55, "lower_mark_eV": -11.6, "upper_mark_eV": -8.4}, "Te 5p": {"electrons_per_atom": 5.2, "centre_eV": -1.92, "lower_mark_eV": -4.5, "upper_mark_eV": -0.6}}, "shares_within_0.3_eV_of_the_valence_band_top_percent": {"Te 5p": 86, "O 2p": 5, "Zn 3d": 4, "Ba 5d": 2, "the rest": 3}, "shares_within_0.3_eV_of_the_conduction_band_bottom_percent": {"Te 5s": 16, "Ba 5d": 8, "Te 5p": 8, "O 2p": 2, "the rest": 66}, "shares_of_the_highest_filled_state_percent": {"Te 5p": 86, "O 2p": 6, "Zn 3d": 4, "Ba 5d": 2, "the rest": 2}, "shares_of_the_lowest_empty_state_percent": {"Te 5s": 21, "Te 5p": 4, "O 2p": 2, "Ba 5d": 1, "the rest": 71}}, "structure": {"cell": {"a": 4.302, "c": 12.691}, "sites": [["Ba", "2b", "1/3", "2/3", 0], ["Zn", "2a", 0, 0, 0.2037], ["O", "2a", 0, 0, 0.0549], ["Te", "2b", "1/3", "2/3", 0.285]], "relaxed_in": "r²SCAN+rVV10", "starting_structure": "a calculated one, made by putting other elements into a structure from the Materials Project or the Crystallography Open Database and relaxing it with the learned potential PET-OMat"}, "ground_state": {"method": "r²SCAN+rVV10", "program": "our DFT code", "energy_above_hull_meV_per_atom": 34, "magnetic_order": "none"}, "notes_on_the_results": {"notes": ["The highest energy at which Ba 5p holds most of the states is −11.20 eV, with no empty range between that and the next filled states.", "The rest of the states lies in shells that aren't named, such as most elements' outer s, or in no orbital, as between the atoms. At the conduction-band bottom it is so large that the named shells are a poor description. Most metals' empty p shells aren't projected on, so their neighbours' counts and shares take in part of that weight."]}, "run_times": {"this_property": ["Our DFT code, r²SCAN+rVV10 single point with density of states, 2 runs (8 atoms, 147 k-points, 1,125-point k-mesh for the density of states): 16 to 17 s each on 16 vCPUs (AMD EPYC).", "Of these, the runs added for the analysis of the shells (methods run: r²SCAN+rVV10) used 4.5 vCPU-minutes.", "Of these, the runs added for the analysis of the band edges (methods run: r²SCAN+rVV10) used 4.3 vCPU-minutes.", "A calculation may also rest on runs that weren't added for it."]}}